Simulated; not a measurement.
{"formula": "YS", "space_group": "Fm-3m", "property": "relaxed structure and ground state", "method": {"name": "B3LYP", "program": "dft", "in_general": "The crystal is relaxed with density functional theory in a plane-wave PAW code, using B3LYP, a hybrid functional that was fitted to molecules, with a fifth of exact exchange, with spin. DFT starts from a learned potential's guess (PET-MAD or PET-OMat) where that lies near the starting structure, and from the starting structure too where the guess goes far. A few collinear magnetic orders are tried wherever a moment survives, and the relaxation keeps the starting symmetry unless such an order lowers it. All this is at 0 K, for perfectly ordered crystals, without zero-point energy, spin–orbit coupling, a Hubbard U or long-range dispersion forces. Here r²SCAN relaxes each crystal first and searches its magnetic orders. B3LYP then relaxes it again on a coarser k-mesh, and its energy is corrected to the usual mesh by the change that r²SCAN shows between the two. In HSE06, where we tested it, that leaves an error of about 2 meV per atom in an insulator, and up to 20 in a metal. Where both functionals give a crystal no moments and a gap of over 0.15 eV, and r²SCAN shows that the coarser mesh displaces its structure, that is corrected in the same way."}, "notes": ["B3LYP began from r²SCAN's result, and ran on a coarser k-mesh. Its energy is corrected to the usual mesh by the change that r²SCAN shows between the two, which in a metal leaves it uncertain by 5 to 20 meV per atom."], "structure": {"cell": {"a": 5.577}, "sites": [["Y", "4a", 0, 0, 0], ["S", "4b", 0.5, 0.5, 0.5]], "relaxed_in": "B3LYP", "starting_structure": "a measured one from the Crystallography Open Database", "before_relaxation": {"space_group": "Fm-3m", "cell": {"a": 5.487}, "sites": [["Y", "4a", 0, 0, 0], ["S", "4b", 0.5, 0.5, 0.5]]}}, "values": {"volume_Å3_per_atom": 21.69, "density_g_per_cm3": 4.63, "formation_energy_eV_per_atom": -2.169, "band_gap_eV": 0.0, "magnetic_order": "none"}, "measured": ["Measured at an unlisted temperature: a = 5.487 Å (High Temperature Science 2, 398, 1970; COD 1539528). The relaxed volume is 5.0% larger."], "notes_on_the_results": {"notes": ["Relaxed YS: space group Fm-3m, 2 atoms in the primitive cell, 21.69 Å³ per atom, 4.63 g/cm³", "Neighbours: Y has 6 S at 2.79 Å [YS₆ octahedron]. S has 6 Y at 2.79 Å. The shortest Y–Y distance is 3.94 Å.", "Formation energy: −2.169 eV per atom, from hcp Y (space group P6_3/mmc, antiferromagnetic in the lowest state that our search found in B3LYP, unlike the real metal) and orthorhombic S₈ (space group Fddd).", "Magnetism: no moments. No lower state with moments came from a search in r²SCAN. B3LYP wasn't started with opposed spins, with which it often opens a gap in a salt whose d levels are partly filled. So such a state may lie lower.", "r²SCAN had relaxed the crystal to 21.09 Å³ per atom.", "Band gap (B3LYP): none, so it is a metal."]}, "run_times": {"this_calculation": ["r²SCAN single point, 6 runs (2 atoms): from 1 s (1,024 k-points) to 6 s (11×11×11 k-mesh, spin-polarised, light settings) on 4 vCPUs, summing to 18 s.", "r²SCAN relaxation, 2 runs (2 atoms, 4 steps): 6 s (13×13×13 k-mesh) and 10 s (17×17×17 k-mesh) on 4 vCPUs (Intel Xeon).", "r²SCAN+U single point, 9 runs: from 1 s (2 atoms, 11×11×11 k-mesh, light settings) to 13 s (4 atoms, 864 k-points, spin-polarised, light settings) on 4 vCPUs (AMD EPYC), summing to 39 s.", "B3LYP relaxation (2 atoms, 1,024 k-points, 5 steps): 78 s on 16 vCPUs (Intel Xeon).", "Together these used 26 vCPU-minutes."]}}